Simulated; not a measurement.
{"series": "Al in conducting carbides, on a metal's site", "what_changes": "the host", "about": "These values are gathered from the members' own records, and the series may have further members that aren't given here. A pair of members is compared in the methods that have both. The methods disagree on it if two put it in opposite orders, each by more than any stated margin, and it's otherwise too close to tell if one is within that margin. Signs are counted likewise. A percentage is null where the mean size is within the margin. Agreement between methods doesn't show that they're right.", "quantities": [{"quantity": "the solution energy from the guest's element, with the replaced atom going to its own pure element, in eV", "methods_and_checks": [{"for": ["Ti₃SiC₂ (Ti site)", "NbC (Nb site)", "Mo₂C (Mo site)", "hexagonal MoC (Mo site)", "HfC (Hf site)", "TaC (Ta site)", "Ta₂C (Ta site)", "W₂C (W site)"], "about": "Calculated in the DFT code at 0 K, at r²SCAN's structures, which began from a learned potential's search. The other methods are single points. These solution energies haven't been checked against measurements."}, {"for": ["VC (V site)"], "about": "The other methods are single points. These solution energies haven't been checked against measurements."}], "members": [{"member": "Ti₃SiC₂ (Ti site)", "r²SCAN": 2.33, "PBEsol": 2.35, "RPBE": 2.21, "optB86b-vdW": 2.27}, {"member": "VC (V site)"}, {"member": "NbC (Nb site)", "note": "Its own record lists a doubt.", "r²SCAN": 1.84, "PBEsol": 1.97, "RPBE": 1.84, "optB86b-vdW": 1.87}, {"member": "Mo₂C (Mo site)", "r²SCAN": 0.36, "PBEsol": 0.51, "RPBE": 0.47, "optB86b-vdW": 0.47}, {"member": "hexagonal MoC (Mo site)", "r²SCAN": 2.87, "PBEsol": 2.9, "RPBE": 2.73, "optB86b-vdW": 2.81}, {"member": "HfC (Hf site)", "r²SCAN": 4.11, "PBEsol": 4.03, "RPBE": 3.86, "optB86b-vdW": 3.96}, {"member": "TaC (Ta site)", "r²SCAN": 1.54, "PBEsol": 1.73, "RPBE": 1.58, "optB86b-vdW": 1.62}, {"member": "Ta₂C (Ta site)", "r²SCAN": 1.72, "PBEsol": 1.81, "RPBE": 1.74, "optB86b-vdW": 1.75}, {"member": "W₂C (W site)", "r²SCAN": 0.09, "PBEsol": 0.26, "RPBE": 0.21, "optB86b-vdW": 0.22}]}, {"quantity": "the migration barrier of the guest and a vacancy as a pair, along the easiest direction, in eV", "methods_and_checks": [{"for": ["VC (V site)"], "about": "The other methods are single points. In compounds, activation energies were on average 51% off the measured ones, and 9 of 10 were too high. That misses our mark for the values."}, {"for": ["NbC (Nb site)", "Mo₂C (Mo site)", "hexagonal MoC (Mo site)", "HfC (Hf site)", "TaC (Ta site)", "Ta₂C (Ta site)", "W₂C (W site)"], "about": "Calculated in the DFT code at 0 K, at r²SCAN's structures, which began from a learned potential's search. The other methods are single points. In compounds, activation energies were on average 51% off the measured ones, and 9 of 10 were too high. That misses our mark for the values."}], "members": [{"member": "VC (V site)"}, {"member": "NbC (Nb site)", "note": "Its own record lists a doubt.", "r²SCAN": 4.55, "PBEsol": 4.89, "RPBE": 4.41, "optB86b-vdW": 4.71}, {"member": "Mo₂C (Mo site)", "r²SCAN": 2.61, "PBEsol": 2.73, "RPBE": 2.57, "optB86b-vdW": 2.59}, {"member": "hexagonal MoC (Mo site)", "r²SCAN": 2.54, "PBEsol": 2.78, "RPBE": 2.52, "optB86b-vdW": 2.68}, {"member": "HfC (Hf site)", "note": "Its own record lists a doubt.", "r²SCAN": 5.02, "PBEsol": 5.02, "RPBE": 4.76, "optB86b-vdW": 4.89}, {"member": "TaC (Ta site)", "r²SCAN": 5.0, "PBEsol": 5.25, "RPBE": 4.82, "optB86b-vdW": 5.07}, {"member": "Ta₂C (Ta site)", "r²SCAN": 3.41, "PBEsol": 3.46, "RPBE": 3.33, "optB86b-vdW": 3.29}, {"member": "W₂C (W site)", "r²SCAN": 2.73, "PBEsol": 2.75, "RPBE": 2.69, "optB86b-vdW": 2.64}]}, {"quantity": "the activation energy at a fixed concentration of vacancies, in eV", "methods_and_checks": [{"for": ["VC (V site)"], "about": "The other methods are single points. In compounds, activation energies were on average 51% off the measured ones, and 9 of 10 were too high. That misses our mark for the values."}, {"for": ["NbC (Nb site)", "Mo₂C (Mo site)", "hexagonal MoC (Mo site)", "HfC (Hf site)", "TaC (Ta site)", "Ta₂C (Ta site)", "W₂C (W site)"], "about": "Calculated in the DFT code at 0 K, at r²SCAN's structures, which began from a learned potential's search. The other methods are single points. In compounds, activation energies were on average 51% off the measured ones, and 9 of 10 were too high. That misses our mark for the values."}], "members": [{"member": "VC (V site)"}, {"member": "NbC (Nb site)", "note": "Its own record lists a doubt.", "r²SCAN": 4.59, "PBEsol": 4.95, "RPBE": 4.48, "optB86b-vdW": 4.77}, {"member": "Mo₂C (Mo site)", "r²SCAN": 2.52, "PBEsol": 2.64, "RPBE": 2.48, "optB86b-vdW": 2.49}, {"member": "hexagonal MoC (Mo site)", "r²SCAN": 2.05, "PBEsol": 2.36, "RPBE": 2.1, "optB86b-vdW": 2.25}, {"member": "HfC (Hf site)", "note": "Its own record lists a doubt.", "r²SCAN": 3.73, "RPBE": 3.54, "optB86b-vdW": 3.64}, {"member": "TaC (Ta site)", "r²SCAN": 5.06, "PBEsol": 5.33, "RPBE": 4.89, "optB86b-vdW": 5.14}, {"member": "Ta₂C (Ta site)", "r²SCAN": 2.9, "PBEsol": 2.84, "RPBE": 2.75, "optB86b-vdW": 2.71}, {"member": "W₂C (W site)", "r²SCAN": 2.66, "PBEsol": 2.69, "RPBE": 2.64, "optB86b-vdW": 2.58}]}, {"quantity": "the binding energy of the lowest pair of the guest and a vacancy, positive where they attract, in eV", "methods_and_checks": [{"for": ["VC (V site)"], "about": "The other methods are single points. In compounds, activation energies were on average 51% off the measured ones, and 9 of 10 were too high. That misses our mark for the values."}, {"for": ["NbC (Nb site)", "Mo₂C (Mo site)", "hexagonal MoC (Mo site)", "HfC (Hf site)", "TaC (Ta site)", "Ta₂C (Ta site)", "W₂C (W site)"], "about": "Calculated in the DFT code at 0 K, at r²SCAN's structures, which began from a learned potential's search. The other methods are single points. In compounds, activation energies were on average 51% off the measured ones, and 9 of 10 were too high. That misses our mark for the values."}], "members": [{"member": "VC (V site)"}, {"member": "NbC (Nb site)", "note": "Its own record lists a doubt.", "r²SCAN": -0.04, "PBEsol": -0.06, "RPBE": -0.06, "optB86b-vdW": -0.06}, {"member": "Mo₂C (Mo site)", "r²SCAN": 0.09, "PBEsol": 0.09, "RPBE": 0.09, "optB86b-vdW": 0.1}, {"member": "hexagonal MoC (Mo site)", "r²SCAN": 0.49, "PBEsol": 0.42, "RPBE": 0.42, "optB86b-vdW": 0.43}, {"member": "HfC (Hf site)", "note": "Its own record lists a doubt.", "r²SCAN": 1.29, "PBEsol": 1.26, "RPBE": 1.23, "optB86b-vdW": 1.25}, {"member": "TaC (Ta site)", "r²SCAN": -0.06, "PBEsol": -0.08, "RPBE": -0.07, "optB86b-vdW": -0.07}, {"member": "Ta₂C (Ta site)", "r²SCAN": 0.51, "PBEsol": 0.62, "RPBE": 0.57, "optB86b-vdW": 0.58}, {"member": "W₂C (W site)", "r²SCAN": 0.07, "PBEsol": 0.06, "RPBE": 0.06, "optB86b-vdW": 0.06}]}]}